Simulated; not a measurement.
{"formula": "Cs2RbTlF6", "space_group": "Fm-3m", "property": "Bader charges", "method": {"name": "r²SCAN, with Bader's analysis of the density", "program": "our DFT code", "known_error": "In our tests on over 100 crystals, our DFT code's and VASP's mean charges of an element differed by 0.01 e in the median, and by about 0.3 e at most, in perchlorates, where our DFT code's match a calculation with all the electrons."}, "notes": ["A Bader charge is not an oxidation state: in a salt it's usually smaller, and in an alloy it also counts how the atoms share the space.", "Our own script averages the atoms' charges, and gives any maximum of the density on a bond between two like atoms of a non-metal or metalloid to those atoms.", "The values leave out spin–orbit coupling.", "The remaining notes are on the crystal's structure and ground state.", "The gap of a halide in r²SCAN is typically 25 to 35% too narrow, by our tests."], "structure": {"cell": {"a": 9.606}, "sites": [["Cs", "8c", 0.25, 0.25, 0.25], ["Rb", "4a", 0, 0, 0], ["Tl", "4b", 0.5, 0.5, 0.5], ["F", "24e", 0.2746, 0, 0]], "relaxed_in": "r²SCAN", "starting_structure": "a calculated one from the Materials Project"}, "values": {"mean_charges_e": {"Cs": 0.93, "Rb": 0.9, "Tl": 1.9, "F": -0.78}, "mean_basin_volumes_Å3": {"Cs": 38.5, "Rb": 23.6, "Tl": 14.7, "F": 17.7}}, "ground_state": {"method": "r²SCAN", "program": "our DFT code", "energy_above_hull_meV_per_atom": 7, "magnetic_order": "none"}, "notes_on_the_results": {"notes": ["The remaining notes are on the crystal's structure and ground state.", "The crystal lies 7 meV per atom above another structure of this formula, one from OQMD in space group P2_1/c."]}, "run_times": {"this_property": ["Our DFT code, r²SCAN single point with Bader charges (10 atoms, 6×6×6 k-mesh): 16 s on 4 vCPUs (Intel Xeon)."]}}